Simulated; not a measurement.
{"formula": "Zn2InRuO6", "space_group": "C2/c", "property": "relaxed structure and formation energy", "method": {"name": "r²SCAN", "program": "dft", "known_error": "On oxides and halides in our tests, it missed measured formation enthalpies by 0.07 eV per atom and volumes by 1% on average. Its competing phases and elements may have used any of our builds. Put on one zero, their energies agreed within 0.13 meV per atom in nine of ten, but about one magnetic run in fifty ended in another state."}, "notes": ["A learned potential took the relaxation's first steps, and DFT finished it. No distortion of lower symmetry was looked for, except any that an order of spins or orbitals brings, so the crystal may be unstable against one.", "The hull is built from a list of measured and predicted phases of these elements, in the same method. Most of those were relaxed by a learned potential and then loosely by DFT, which in a few left the potential's cell as it was.", "In our tests the cohesive energies of 22 transition metals missed by 0.4 eV per atom on average, and a compound carries its elements' errors in proportion.", "A label such as O1 counts that element's sites, in the structure's order.", "Our list of phases has no other structure of this formula, so none was compared.", "A non-collinear magnetic order, of which none was calculated, may be lower.", "Its gap is called direct or indirect in the zone of the magnetic cell, which is twice as large as the crystal's primitive cell and folds its bands.", "The calculation leaves out spin–orbit coupling, which is strong on Ru, and can change or remove the moments, and with them the order and any gap.", "r²SCAN can choose the wrong magnetic order, or give one to a crystal that really has none."], "caution": "Some of these results are doubtful; see the notes after them.", "values": {"formation_energy_eV_per_atom": -1.467, "energy_above_hull_meV_per_atom": 24, "cohesive_energy_eV_per_atom": 4.34, "band_gap_eV": 1.09, "gap_is_direct": true, "least_direct_gap_eV": 1.09, "density_g_per_cm3": 6.18, "volume_Å3_per_atom": 11.89, "magnetic_order": "antiferromagnetic", "kind_of_order_is_decided_in_this_method": true, "net_moment_μB_per_formula_unit": 0.0, "dimensions_of_bonding": 3, "is_polar": false, "nearest_neighbours_Å": {"Ru–O": 1.89, "Zn–O": 1.92, "In–O": 2.12}, "neighbours": {"Zn": "4 O (1 at 1.92, 2 at 1.96 and 1 at 1.97 Å) [ZnO₄ tetrahedron, angles 102 to 118°]", "In": "6 O (2 at 2.12 and 4 at 2.19 Å) [InO₆ octahedron, angles 76 to 101°]", "Ru": "6 O (2 at 1.89, 2 at 1.94 and 2 at 2.09 Å) [RuO₆ octahedron, uneven bonds, angles 80 to 97°]", "O1": "1 Zn at 1.92 Å, 1 Ru at 1.94 Å and 1 In at 2.12 Å", "O2": "1 Zn at 1.96 Å, 1 Ru at 2.09 Å and 2 In at 2.19 Å", "O3": "1 Ru at 1.89 Å and 2 Zn at 1.96 and 1.97 Å"}, "shortest_distances_of_other_pairs_Å": {"In–In": 3.18, "In–Ru": 3.2, "Zn–Zn": 3.23, "Zn–In": 3.38, "Zn–Ru": 3.41}, "lowest_mixture_of_other_formulas": [{"formula": "ZnRu2O6", "space_group": "P4_2/mnm", "share_of_atoms": 0.45, "formation_energy_eV_per_atom": -1.194, "structure_is_by_analogy": true}, {"formula": "ZnO", "space_group": "P6_3mc", "share_of_atoms": 0.3, "formation_energy_eV_per_atom": -1.636, "structure_is_from": "the Materials Project"}, {"formula": "In2O3", "space_group": "Ia-3", "share_of_atoms": 0.25, "formation_energy_eV_per_atom": -1.851, "structure_is_from": "the Materials Project"}], "energy_above_that_mixture_meV_per_atom": 24}, "structure": {"cell": {"a": 9.605, "b": 9.169, "c": 5.449, "beta": 97.62}, "sites": [["Zn", "8f", 0.1819, 0.0942, 0.302], ["In", "4e", 0, 0.4104, 0.25], ["Ru", "4e", 0, 0.773, 0.25], ["O", "8f", 0.1059, 0.2443, 0.0764], ["O", "8f", 0.1126, 0.401, 0.6264], ["O", "8f", 0.1248, 0.0905, 0.6365]], "relaxed_in": "r²SCAN", "before_relaxation": {"source": "a calculated one from the Alexandria database", "space_group": "C2/c", "cell": {"a": 9.791, "b": 9.301, "c": 5.524, "beta": 97.65}, "sites": [["Zn", "8f", 0.1829, 0.0942, 0.3023], ["In", "4e", 0, 0.4106, 0.25], ["Ru", "4e", 0, 0.773, 0.25], ["O", "8f", 0.1053, 0.2443, 0.0769], ["O", "8f", 0.112, 0.4009, 0.6268], ["O", "8f", 0.125, 0.0904, 0.6367]]}}, "notes_on_the_results": {"notes": ["Through its 4 O, Zn shares corners with 2 Zn (Zn–O–Zn 110°), 3 In and 4 Ru. Through its 6 O, In shares edges with 2 In and 3 Ru, and corners with 6 Zn. Through its 6 O, Ru shares edges with 3 In, and corners with 8 Zn.", "The formation energy is relative to hcp Zn, tetragonal In, hcp Ru and O₂ molecules.", "Without a U, the gap in r²SCAN of a compound with moments on an open d shell can be several times too narrow."]}, "run_times": {"relaxation_and_ground_state": ["The learned potential PET-MAD, first guess at the structure, which DFT may not use (20 atoms): 16 s on 4 vCPUs (AMD EPYC).", "r²SCAN single point, 2 runs (20 atoms): 15 s (90 k-points, light settings) and 17 s (48 k-points, spin-polarised) on 4 vCPUs (AMD EPYC).", "r²SCAN single point, 16 runs (spin-polarised): from 7 s (20 atoms, 108 k-points, light settings) to 34 s (40 atoms, 90 k-points) on 16 vCPUs (AMD EPYC), summing to 4.2 min.", "r²SCAN relaxation, 2 runs (spin-polarised): 19 s (20 atoms, 90 k-points, 6 steps) and 21 s (40 atoms, 24 k-points, 5 steps) on 16 vCPUs (AMD EPYC).", "r²SCAN single point with band energies, 3 runs (40 atoms, 90 k-points, spin-polarised): from 44 s (bands at 15 k-points) to 96 s (bands at 107 k-points) on 16 vCPUs (AMD EPYC), summing to 3.3 min.", "Together these used 2.2 vCPU-hours."]}}